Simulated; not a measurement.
{"formula": "Ca3Ni3Ge", "space_group": "Cmcm", "property": "plasma frequency and Fermi velocity", "method": {"name": "r²SCAN", "program": "The DFT code and BoltzTraP2 26.3.1", "known_error": "In our tests on 28 metals, its plasma frequencies missed the measured ones by 13% in the median and were mostly too high, most of all in the magnets Fe and FeSn, at 1.7 and 2.6 times the measured."}, "notes": ["BoltzTraP2 interpolated the bands from 6408 irreducible k-points. The sums over the Fermi surface are at 300 K, without spin–orbit coupling. The plasma frequency is Drude's, unscreened. All electrons are taken to have one mean free path λ, which isn't calculated. Correlations that make electrons heavier are left out."], "structure": {"cell": {"a": 4.058, "b": 10.461, "c": 12.955}, "sites": [["Ca", "4c", 0, 0.0114, 0.25], ["Ca", "8f", 0, 0.2742, 0.6053], ["Ni", "4c", 0, 0.3298, 0.25], ["Ni", "8f", 0, 0.4355, 0.0853], ["Ge", "4a", 0, 0, 0]], "relaxed_in": "r²SCAN", "starting_structure": "a calculated one from the Alexandria database"}, "values": {"plasma_frequency_eV": 3.05, "rms_fermi_velocity_1e5_m_per_s": 3.04, "resistivity_times_mean_free_path_1e-16_ohm_m2": 18.2, "lowest_plasma_frequency_eV": 1.85, "highest_plasma_frequency_eV": 4.05, "resistivity_times_mean_free_path_along_best_axis_1e-16_ohm_m2": 12.0, "resistivity_times_mean_free_path_along_worst_axis_1e-16_ohm_m2": 35.1}, "ground_state": {"method": "r²SCAN", "program": "dft", "energy_above_hull_meV_per_atom": 93, "magnetic_order": "none"}, "notes_on_the_results": {"notes": ["The plasma frequency is 4.05 eV along a, 2.84 along c and 1.85 along b, with a root mean square of 3.05. On their own k-mesh, these sums have 0.76 states per eV and atom at the Fermi level.", "The resistivity times λ is 12.0 × 10⁻¹⁶ Ω m² along a, 18.7 along c and 35.1 along b, with a harmonic mean of 18.2."]}, "run_times": {"this_property": ["r²SCAN single point with band energies, 19 runs (14 atoms, 160 k-points): from 19 s (bands at 147 k-points) to 77 s (bands at 320 k-points) on 16 vCPUs, summing to 12 min.", "BoltzTraP2, band interpolation and Boltzmann transport, 5 runs (14 atoms, 8 bands): from 3 s (60 irreducible k-points) to 31 s (2,526 irreducible k-points) on 4 vCPUs (Intel Xeon), summing to 48 s.", "BoltzTraP2, band interpolation and Boltzmann transport (14 atoms, 8 bands, 6,408 irreducible k-points): 2.2 min on 32 vCPUs (Intel Xeon).", "Together these used 4.4 vCPU-hours."]}}